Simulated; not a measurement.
{"formula": "Na4ScPu3Se8", "space_group": "R-3m", "property": "effective masses", "method": {"name": "r²SCAN+rVV10 without spin–orbit coupling or phonons, as the bare bands' conductivity masses, averaged over each edge's carriers at 300 K", "program": "The DFT code and BoltzTraP2 26.3.1"}, "notes": ["A carrier's mass is the harmonic mean over directions.", "The distance to the next band is the least at one k-point, among the states within 0.1 eV of the edge.", "A density-of-states mass is that of one band with both spins which would hold as many carriers.", "Spin–orbit coupling splits a degenerate valence top, and can make the holes' density-of-states mass lighter.", "The moments are held in their order, which a real crystal may have lost at 300 K. Another order, even of nearly the same energy, can halve or double a heavy mass.", "Values are capped at 50 mₑ. A heavier mass is only rough, and the interpolation's noise can make it far too light.", "The calculated cell is nearly 4 copies of a smaller one. That folds the bands, so the next band can be the same one, brought from another wavevector.", "In reality an actinide's 5f bands are much changed by spin–orbit coupling and by correlation, which are left out, so the figures for any edge that is made of them are only a rough guide.", "The remaining notes are on the crystal's structure and ground state.", "A partly filled 5f shell has several states in r²SCAN, and a calculation can end in one that is up to 0.1 eV per atom above the lowest, with another gap and another ranking of the magnetic orders.", "r²SCAN puts the filled 5f levels of plutonium too high and the empty ones too low, so the real gap may be much wider than r²SCAN's.", "With spin–orbit coupling a gap in r²SCAN+rVV10 is usually too narrow, so it needn't be nearer the real one than the gap without.", "r²SCAN+rVV10 can choose the wrong magnetic order, or give one to a crystal that really has none."], "caution": "Some of these results are doubtful; see the notes after them.", "values": {"electron_mass_mₑ": 8.1, "electron_masses_by_direction_mₑ": {"in the ab plane": 5.7, "along c": "over 50"}, "electron_density_of_states_mass_mₑ": 17, "effective_density_of_conduction_states_at_300_K_per_cm3": 1.8e+21, "distance_to_the_next_conduction_band_of_its_spin_eV": 0.0, "distance_to_the_conduction_bottom_of_the_other_spin_eV": 0.59, "hole_mass_mₑ": "over 50", "hole_masses_by_direction_mₑ": {"in the ab plane": 40, "along c": "over 50"}, "hole_density_of_states_mass_mₑ": 18, "effective_density_of_valence_states_at_300_K_per_cm3": 1.9e+21, "distance_to_the_next_valence_band_of_its_spin_eV": 0.0, "distance_to_the_valence_top_of_the_other_spin_eV": 1.26}, "structure": {"cell": {"a": 8.296, "c": 20.492}, "sites": [["Na", "3a", 0, 0, 0], ["Na", "9e", 0.5, 0, 0], ["Sc", "3b", 0, 0, 0.5], ["Pu", "9d", 0.5, 0, 0.5], ["Se", "6c", 0, 0, 0.2467], ["Se", "18h", 0.1589, 0.8411, 0.5766]], "relaxed_in": "r²SCAN+rVV10", "starting_structure": "a calculated one from the Alexandria database"}, "ground_state": {"method": "r²SCAN+rVV10", "program": "dft", "energy_above_hull_meV_per_atom": 7, "magnetic_order": "ferromagnetic", "kind_of_order_is_decided_in_this_method": false}, "notes_on_the_results": {"notes": ["Electrons: 5.71 mₑ in the ab plane and 54 along c, with a harmonic mean of 8.13. Their density-of-states mass, that of one band with both spins which would hold as many carriers as all their valleys do, is 17.0 mₑ. At the edge's own wavevector, the next band of its spin lies 0.07 eV higher. Among the states within 0.1 eV of the edge, that vertical distance falls to zero. The other spin's edge lies about 0.59 eV higher.", "Holes: 40.2 mₑ in the ab plane and 540 along c, with a harmonic mean of 58. Their density-of-states mass, that of one band with both spins which would hold as many carriers as all their valleys do, is 17.7 mₑ. Two bands of one spin meet at the edge, to within 5 meV. The other spin's edge lies about 1.26 eV lower.", "The gap of these bands, 0.74 eV, is well under HSE06's, 2.01, so their edges may be other states than the real ones, or have other shapes.", "The remaining notes are on the crystal's structure and ground state.", "The ground state's moments on plutonium are the spins alone, without the orbital moments that spin–orbit coupling brings. The real moments on plutonium, and their order, may be quite different, or they may vanish.", "The magnetic order is undecided, since the lowest states are too close to rank with confidence."], "on_the_method": {"known_error": "We have no test on magnets or on bands as narrow as its electrons' and holes', whose masses depend strongly on the functional, and whose real carriers often hop as small polarons."}}, "run_times": {"this_property": ["r²SCAN+rVV10 single point with band energies, 7 runs (16 atoms, 98 k-points, spin-polarised): from 65 s (bands at 2 k-points) to 4.2 min (bands at 320 k-points) on 16 vCPUs, summing to 14 min.", "BoltzTraP2, band interpolation and Boltzmann transport (16 atoms, 17 bands, 386 irreducible k-points): 14 s on 4 vCPUs (AMD EPYC).", "Together these used 3.8 vCPU-hours."]}}